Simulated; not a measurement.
{"formula": "Ti2AlN", "space_group": "P6_3/mmc", "property": "dilute substitutional solute", "of": {"solute": "O", "on_the_site_of": "N"}, "method": {"name": "r²SCAN supercell, relaxed in a fixed cell and corrected for its strain", "program": "dft", "known_error": "In pure non-magnetic metals, plain r²SCAN missed 22 measured heats of solution by 0.13 eV on average and up to 0.5, 32 changes of volume by 0.6 Å³ and up to 3.8, with transition metals' the worst, and 18 bindings with a vacancy by 0.07 eV and up to 0.2, and all three heats at saturation were 0.3 to 0.7 eV too high; no compound was checked."}, "notes": ["One atom of O took the place of one of N in a supercell of 96 atoms that repeats every 10.3 Å, and the atoms were relaxed in the fixed cell.", "No site between the atoms was calculated. Each relaxation kept its starting symmetry, so a lower form with less would have been missed. Zero-point motion and the entropy of vibrations are left out.", "Only the kinds of vacancy beside the solute were calculated, and the host's commonest may be another."], "values": {"replaces": "N", "heat_of_solution_from_its_element_eV": -5.23, "chemical_potential_of_the_replaced_atom_for_that_heat_from_its_element_eV": -3.98, "heat_of_solution_at_saturation_eV": 0.26, "change_of_volume_Å3_per_solute_atom": -1.0, "strongest_binding_with_a_neighbouring_vacancy_that_is_not_rare_at_that_chemical_potential_eV": 0.1, "that_vacancy_is_of": "N"}, "structure": {"cell": {"a": 2.976, "c": 13.622}, "sites": [["Ti", "4f", "1/3", "2/3", 0.5856], ["Al", "2c", "1/3", "2/3", 0.25], ["N", "2a", 0, 0, 0]], "relaxed_in": "r²SCAN", "starting_structure": "a calculated one from the Materials Project"}, "ground_state": {"method": "r²SCAN", "program": "dft", "energy_above_hull_meV_per_atom": 0, "magnetic_order": "none"}, "notes_on_the_results": {"notes": ["Its heat of solution on N is −5.23 eV, counted from O₂ molecules, so dissolving it gives off heat. That is for the growth of the host that favours the solute most, with a chemical potential, counted from the element at 0 K, of −3.98 eV for N, in equilibrium with solid Ti₃AlN (structure by analogy) and solid TiAl from the Materials Project. At saturation the heat on N is 0.26 eV, with chemical potentials, counted from the elements at 0 K, of −5.13 eV for O and −3.62 eV for N, in equilibrium with solid TiO from the Materials Project and solid Ti₃Al₂O from Alexandria. That heat depends on how stable solid Ti₃Al₂O really is, for which only a predicted structure was used. The higher that is, the less dissolves there. The other elements' sites weren't calculated, and may be cheaper.", "Relaxing moves the nearest atoms: 6 Ti by 0.03 Å outwards on average. By the cell's stress and the host's bulk modulus, each atom of O would shrink the crystal by 1.0 Å³, or 8% of a mean atom's volume. No moment was put on the solute.", "Its binding energy with a vacancy of N at 2.98 Å is 0.10 eV, so they attract. There the O, which is on N, moves 0.02 Å away from the empty site. With other neighbours it is 0.66 eV for Ti at 2.08 Å. Each is counted from the solute and the vacancy in cells of their own, with every cell corrected for its strain. A lone vacancy takes 1.09 eV on N and 3.35 eV on Ti, in the growth for which the heat of solution is given. A kind that takes over 0.3 eV more than the cheapest is rare, and its binding doesn't count."]}, "run_times": {"this_property": ["Choice of a supercell: 2 s on 16 vCPUs (Intel Xeon).", "r²SCAN single point, 3 runs (8 atoms, 2,160 k-points): 15 to 16 s each on 4 vCPUs, summing to 46 s.", "r²SCAN single point, 10 runs: from 51 s (96 atoms, 18 k-points, spin-polarised) to 11 min (95 atoms, 180 k-points) on 16 vCPUs (AMD EPYC), summing to 36 min.", "r²SCAN relaxation in a fixed cell, 10 runs (18 k-points): from 36 s (96 atoms, 3 steps) to 1.7 min (96 atoms, 5 steps) on 16 vCPUs (AMD EPYC), summing to 12 min.", "Together these used 13 vCPU-hours.", "Its runs, timed or not, include those on the perfect crystal, but not any shared ones behind its elements' energies and its competing phases."]}}